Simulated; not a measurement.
{"formula": "Mg4ZnGa", "space_group": "R-3m", "property": "optical response and colour of a metal", "method": {"name": "r²SCAN", "program": "dft", "known_error": "In our tests on 21 metals, its reflectance near 633 nm missed the measured one by 4 percentage points in the median, but by 19 to 28 in copper, TiN and AuAl₂, and in an earlier test by 38 in VN."}, "notes": ["The spectrum is that of independent particles, without local fields or spin–orbit coupling. The free electrons' damping isn't calculated, but taken as 0.1 eV. The transitions between bands are smeared by 0.1 eV, and their lifetimes, which would smooth peaks and dips, are left out.", "A reflectance is a flat surface's at normal incidence, and the colour is that of its mirror reflection in daylight. They and ε are means over polarisations. The film is free-standing and has that mean ε, and the sunlight is AM1.5G. The sphere is far smaller than the wavelength, and a value for a range is a mean over photon energy. The dip is the lowest clear local minimum from 390 to 750 nm, and its place is only rough.", "The lowest plasmon is taken as the first energy at which ε₁ rises through zero with an ε₂ under 2, or under 5 if that zero is sharp. The strongest peak of energy loss can lie far higher."], "structure": {"cell": {"a": 4.542, "c": 22.373}, "sites": [["Mg", "6c", 0, 0, 0.1252], ["Mg", "6c", 0, 0, 0.3755], ["Zn", "3a", 0, 0, 0], ["Ga", "3b", 0, 0, 0.5]], "relaxed_in": "r²SCAN", "starting_structure": "a calculated one from the Alexandria database"}, "values": {"unscreened_plasma_energy_of_free_electrons_eV": 6.26, "least_unscreened_plasma_energy_over_polarisations_eV": 5.94, "polarisation_of_plasmon_and_onset": "none, as they are those of the mean ε", "lowest_plasmon_eV": 1.96, "interband_onset_eV": null, "width_of_clear_window_above_plasmon_eV": 0.0, "reflectance_percent": {"450 nm": 73, "550 nm": 51, "633 nm": 32, "650 nm": 47}, "permittivity_at_633_nm": {"ε1": -0.23, "ε2": 4.2}, "dip_in_reflectance": {"wavelength_nm": 610, "reflectance_percent": 22}, "interband_ε2": {"0.5 eV": 73, "0.75 eV": 54, "1 eV": 24, "1.25 eV": 11, "1.5 eV": 5.3, "2 eV": 3.8, "3 eV": 11, "5 eV": 2.4}, "plasmonic_quality_−ε1/ε2_at_633_nm": 0.05, "colour_CIELAB": {"L*": 75, "a*": -13, "b*": -23, "C*": 27}, "sunlight_absorbed_by_an_opaque_piece_percent": 27, "daylight_through_a_10_nm_film_percent": 29, "width_of_hyperbolic_range_eV": 0.0, "absorption_of_a_small_sphere_in_water_um2_per_um3": {"400 to 700 nm": 15, "700 to 1350 nm": 4.3}, "mean_interband_ε2_from_800_to_2500_nm": 31}, "ground_state": {"method": "r²SCAN", "program": "dft", "energy_above_hull_meV_per_atom": 99, "magnetic_order": "none"}, "notes_on_the_results": {"notes": ["The free electrons' plasma energy is 6.26 eV (6.4 across c and 5.9 along c). With the transitions between bands, the lowest plasmon lies at 1.96 eV, where the mean ε₁ rises through zero and ε₂, with the free electrons' part, is 4.2. With such a loss a zero counts only if its width is under a fifth of its energy, and this one's width is 0.16 eV, which depends on the assumed damping. By axis, the lowest plasmons are: 1.98 eV across c and 1.93 eV along c.", "Up to 8 eV, the mean ε₂ of the transitions between bands has a local peak of 36 at 2.4 eV. It is already over 1 at 0.3 eV, the lowest energy that is looked at, so no onset is given. It is over 1 at the plasmon, so no clear window, in which it would stay under 1, opens there.", "At 633 nm, by axis, ε is −1.2 + 3.9i across c and 1.7 + 4.8i along c. Depending on the polarisation, it reflects 36% across c and 25% along c, a contrast of 11 points.", "Between 0.5 and 5 eV, a small sphere of it in water absorbs with its most prominent peak at 1.90 eV, where its cross-section for each volume is 44 μm² per μm³ and ε is −3.8 + 4.2i for the polarisation that absorbs most. By 5 eV that cross-section has risen further, to 194. The sphere's plasmon needs ε₁ near −3.5 and a small ε₂.", "From 2.35 eV to 2.43 eV, ε₁ is negative for one polarisation and positive for another, and that is the widest of several such stretches. But to count as hyperbolic it has to be larger in size than ε₂ in both, and no such range is 0.05 eV wide. Within that stretch it comes nearest at 2.39 eV, where ε is 6.9 + 36i across c and −7.4 + 37i along c."]}, "run_times": {"this_property": ["r²SCAN single point with independent-particle optics (6 atoms, 500 k-points, 73 bands, k·p interpolation between the k-points): 97 s on 4 vCPUs (Intel Xeon)."]}}